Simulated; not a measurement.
{"material": "amorphous SiO₂/largely crystalline HfO₂ with an oxide layer of 75% Ge and 25% Ti", "family": "dipole layers between amorphous silica and largely crystalline hafnia", "design": {"dopant": "Ge", "codopant": "Ti", "share": 25}, "added_cations_1e14_per_cm2": {"Ge": 5.44, "Ti": 1.81}, "method": "Learned potentials made this structure. NEP89 quenched the two films, and PET-MAD relaxed them, and then, with every mass set to 25 u, melted the middle of the stack at 5000 K, held it at 3200 K for 4.5 ps, cooled it to 1400 K in 9 ps and then to 100 K, and relaxed it. r²SCAN at 500 eV (PAW, Γ point, dipole correction) then relaxed it for up to 12 steps, towards 0.12 eV/Å. Atoms tagged 0 stayed where the potentials put them, and those tagged 2 moved as one body. The undoped stacks' and crystalline oxides' values were calculated beforehand in the DFT code, with the same PAW files. A threshold shift is the vacuum step of a blank, which is the same stack with a layer of HfO₂, less this stack's.", "check_against_measurements": "This method missed its check: for six elements, differences between mean shifts were 0.32 V off, where 0.25 was allowed and predicting no change gives 0.44. That supports a large change's direction, and not its size. The other quantities are unchecked. No measured shift was compared for Ge. Measured with Ti alone, in other stacks: about +0.25 V for 1 nm of its oxide (Maeng et al., Applied Physics Letters 96, 082905, 2010).", "limits": "There is no silicon channel, gate metal or fixed charge, and the layer was put at the interface by hand. The potentials have no explicit long-range electrostatics. PET-MAD's energies favour large dipoles more than r²SCAN's do, so it probably exaggerates differences between layers. The slab's free faces can set its gap. The melt's height is fixed by an assumed volume for each oxide, which the added thickness mostly repeats.", "note": "This is one small glass. Its step scatters from glass to glass by 0.6 to 1.2 V, depending on the layer, so only the mean of many is a prediction. A state's shares are as the DFT code divides it among the atoms, and another division would give other shares.", "zero_of_the_shifts": "The blank only adds HfO₂ to HfO₂, which should shift nothing, yet its vacuum step lies 0.26 ± 0.05 V from that of the stack with no layer, for an unknown cause. So the zero of these shifts is unsure by about that much, and those from the blank were mostly more negative than the measured ones. This layer's mean shift is negative from the blank and positive from the stack with no layer, so the calculation doesn't show which way it moves a threshold.", "threshold_shift_of_all_cells_V": {"mean": -0.03, "standard_error": 0.064, "cells": 124, "mean_from_the_stack_with_no_layer": 0.237}, "r2SCAN": {"vacuum_step_hafnia_less_silica_eV": -1.991, "slab_gap_eV": 3.005, "highest_filled_state_shares": {"O": 0.96, "Si": 0.04, "Hf": 0.0, "Ge": 0.0, "Ti": 0.0}, "lowest_empty_state_shares": {"O": 0.26, "Si": 0.01, "Hf": 0.06, "Ge": 0.03, "Ti": 0.64}, "threshold_shift_V": 0.573, "largest_force_left_eV_per_angstrom": 0.105, "dopants": {"Ge": {"effective_coordination_number": 4.13, "oxygen_bond_angstrom": 1.772, "share_of_its_oxygens_on_Si": 0.23, "share_of_its_oxygens_on_Hf": 0.68}, "Ti": {"effective_coordination_number": 3.98, "oxygen_bond_angstrom": 1.835, "share_of_its_oxygens_on_Si": 0.44, "share_of_its_oxygens_on_Hf": 0.33}}, "Si_O_Si_bridges": 44, "oxygens_on_one_Si": 9, "O_O_bonds": 0}, "structure_from_the_learned_potentials": {"cell_angstrom": [10.5, 10.5, 29.0], "elements": "O O O O O O Si O O O O O Si Si O O Si O O Si O O Si Si O O O Si O Si Si O O O O O Si O O O Si O O Si Si Si O Si Si Si Si Si O O Si Si O O O O O Si O O Si O O O O O O O Hf O Hf Hf O Hf Hf Hf O Hf O O O O O O O Hf Hf O Hf Hf O O O O Hf O O O Hf O O O O Hf O O O O O Hf O O O Hf Hf Hf O Hf O O O Hf Hf O O O O O O O O O O Hf Hf O O O Hf O O Ge O O O Ge O O Ge Ge O O O Ti Ge O Ti Ge O O O O O O", "tags": "110111010000111101000011111101010110011010100010111110011111100110000001211121212222122121212111212211212112111221112111122221221122122221211122111111111111111111111111", "positions_angstrom": [[10.244, 3.808, 10.966], [3.927, 3.252, 12.365], [5.738, 10.232, 6.263], [5.15, 10.474, 10.195], [4.533, 5.197, 10.722], [4.482, 2.498, 9.992], [6.43, 6.566, 7.492], [0.798, 6.196, 11.58], [1.25, 0.537, 7.376], [0.655, 1.933, 5.256], [3.642, 8.702, 6.702], [6.142, 5.999, 9.013], [5.707, 4.966, 14.798], [4.972, 6.551, 9.968], [10.08, 1.223, 9.017], [2.694, 10.178, 13.804], [0.728, 7.141, 7.892], [2.294, 1.818, 9.295], [9.621, 7.134, 5.346], [8.644, 1.46, 8.231], [10.139, 5.967, 7.65], [3.02, 0.403, 5.583], [7.831, 5.426, 12.483], [9.605, 1.691, 13.654], [7.249, 9.325, 11.279], [9.923, 3.038, 14.547], [9.814, 8.387, 10.946], [3.84, 3.726, 10.798], [0.461, 9.756, 5.151], [5.618, 9.308, 11.152], [0.999, 1.764, 8.413], [7.823, 6.732, 11.534], [2.16, 6.698, 7.24], [1.138, 7.483, 9.409], [7.695, 4.113, 11.549], [4.944, 6.432, 6.777], [1.363, 0.512, 5.76], [8.132, 2.492, 9.516], [8.996, 1.934, 12.162], [7.773, 0.113, 8.005], [3.769, 0.99, 9.67], [8.379, 9.39, 5.834], [6.632, 5.536, 13.596], [7.14, 9.61, 6.891], [4.124, 10.233, 6.641], [3.674, 7.267, 7.412], [4.122, 4.961, 14.341], [10.28, 2.947, 6.241], [0.78, 7.69, 10.951], [8.386, 8.244, 11.698], [2.88, 9.792, 12.167], [8.769, 3.027, 10.949], [2.273, 4.154, 10.57], [0.056, 8.493, 7.297], [9.87, 8.713, 5.844], [3.167, 3.84, 13.636], [0.467, 0.786, 13.541], [1.889, 8.562, 11.796], [6.283, 3.546, 15.274], [5.735, 5.985, 16.127], [1.621, 4.337, 13.133], [9.252, 5.818, 6.294], [8.962, 2.128, 6.779], [5.332, 7.713, 11.007], [1.055, 4.605, 11.499], [9.746, 4.379, 5.65], [3.961, 7.389, 9.007], [6.796, 8.162, 7.555], [7.65, 5.815, 6.699], [4.055, 0.388, 8.134], [0.745, 3.134, 7.556], [2.871, 0.385, 11.035], [5.109, 6.644, 22.319], [9.26, 5.142, 15.872], [4.792, 10.219, 14.569], [9.737, 3.393, 16.666], [5.108, 2.76, 23.792], [6.961, 7.742, 19.742], [3.359, 4.056, 23.422], [1.611, 0.44, 18.437], [1.609, 2.76, 23.795], [6.86, 9.307, 23.42], [10.359, 0.277, 22.034], [6.859, 2.806, 21.838], [1.99, 9.181, 16.14], [5.112, 8.012, 23.79], [5.109, 10.452, 23.844], [1.631, 4.216, 20.015], [3.357, 2.805, 21.838], [1.567, 5.672, 18.532], [3.359, 9.306, 23.42], [6.849, 5.662, 19.045], [6.857, 4.056, 23.422], [10.316, 3.207, 19.826], [1.622, 9.374, 19.797], [8.666, 4.146, 20.216], [3.359, 0.278, 22.03], [4.844, 4.391, 20.09], [8.607, 6.642, 22.32], [10.362, 8.056, 21.834], [10.331, 9.951, 18.202], [8.681, 1.546, 20.128], [10.359, 9.304, 23.421], [3.256, 4.575, 18.076], [3.36, 5.528, 22.033], [5.37, 9.347, 20.073], [4.922, 1.67, 20.093], [1.609, 6.642, 22.318], [0.347, 7.342, 17.772], [7.688, 8.408, 15.995], [0.852, 6.671, 15.053], [8.61, 8.011, 23.791], [8.609, 10.453, 23.849], [6.802, 3.797, 19.862], [3.232, 7.064, 18.243], [3.104, 2.606, 14.71], [10.36, 2.804, 21.84], [8.632, 0.583, 18.451], [10.29, 8.31, 19.621], [3.32, 3.13, 19.657], [10.363, 1.978, 18.152], [5.11, 1.393, 22.32], [3.36, 8.055, 21.836], [1.609, 5.202, 23.845], [5.109, 5.202, 23.847], [4.897, 5.764, 18.435], [1.609, 1.392, 22.322], [8.61, 2.761, 23.795], [5.938, 3.327, 18.002], [6.554, 0.586, 18.064], [8.605, 5.202, 23.848], [6.858, 5.528, 22.032], [1.427, 6.872, 20.144], [6.863, 8.056, 21.835], [1.609, 8.01, 23.789], [6.862, 0.28, 22.032], [1.61, 10.451, 23.848], [3.439, 8.396, 19.731], [10.358, 4.056, 23.424], [1.682, 1.615, 20.094], [4.959, 6.92, 20.21], [8.789, 6.99, 20.226], [8.611, 1.393, 22.323], [10.357, 5.528, 22.034], [8.284, 9.251, 19.321], [0.674, 7.999, 16.161], [4.783, 8.563, 15.546], [8.105, 2.147, 16.93], [8.773, 8.475, 13.246], [6.117, 7.75, 16.279], [4.521, 9.503, 12.478], [3.616, 10.16, 18.467], [5.19, 0.255, 19.074], [2.281, 2.623, 16.239], [1.314, 1.112, 16.173], [5.854, 7.764, 17.983], [1.228, 4.003, 16.149], [10.437, 5.133, 14.55], [1.178, 10.353, 14.89], [10.337, 4.571, 18.242], [8.22, 9.513, 14.569], [6.336, 2.339, 16.6], [8.623, 0.812, 14.585], [2.908, 2.113, 17.8], [5.271, 1.156, 15.852], [10.205, 9.284, 15.316], [9.286, 5.426, 13.219], [6.564, 9.895, 13.955]]}, "structure_after_r2SCAN": {"cell_angstrom": [10.5, 10.5, 29.0], "elements": "O O O O O O Si O O O O O Si Si O O Si O O Si O O Si Si O O O Si O Si Si O O O O O Si O O O Si O O Si Si Si O Si Si Si Si Si O O Si Si O O O O O Si O O Si O O O O O O O Hf O Hf Hf O Hf Hf Hf O Hf O O O O O O O Hf Hf O Hf Hf O O O O Hf O O O Hf O O O O Hf O O O O O Hf O O O Hf Hf Hf O Hf O O O Hf Hf O O O O O O O O O O Hf Hf O O O Hf O O Ge O O O Ge O O Ge Ge O O O Ti Ge O Ti Ge O O O O O O", "tags": "110111010000111101000011111101010110011010100010111110011111100110000001211121212222122121212111212211212112111221112111122221221122122221211122111111111111111111111111", "positions_angstrom": [[10.042, 3.677, 10.973], [3.697, 3.179, 12.384], [5.738, 10.232, 6.263], [4.994, 10.346, 10.243], [4.404, 5.067, 10.609], [4.42, 2.383, 10.096], [6.43, 6.566, 7.492], [0.591, 6.069, 11.54], [1.25, 0.537, 7.376], [0.655, 1.933, 5.256], [3.642, 8.702, 6.702], [6.142, 5.999, 9.013], [5.385, 4.807, 14.745], [4.905, 6.451, 9.95], [10.073, 1.254, 9.025], [2.398, 10.071, 13.756], [0.728, 7.141, 7.892], [2.282, 1.804, 9.298], [9.621, 7.134, 5.346], [8.644, 1.46, 8.231], [10.139, 5.967, 7.65], [3.02, 0.403, 5.583], [7.555, 5.246, 12.45], [9.284, 1.464, 13.58], [7.04, 9.166, 11.289], [9.568, 2.811, 14.478], [9.559, 8.189, 10.934], [3.678, 3.623, 10.8], [0.461, 9.756, 5.151], [5.406, 9.154, 11.188], [0.999, 1.764, 8.413], [7.553, 6.544, 11.494], [2.16, 6.698, 7.24], [1.057, 7.458, 9.431], [7.45, 3.93, 11.527], [4.944, 6.432, 6.777], [1.363, 0.512, 5.76], [8.023, 2.434, 9.458], [8.74, 1.748, 12.081], [7.773, 0.113, 8.005], [3.697, 0.904, 9.686], [8.379, 9.39, 5.834], [6.348, 5.343, 13.556], [7.14, 9.61, 6.891], [4.124, 10.233, 6.641], [3.674, 7.267, 7.412], [3.797, 4.872, 14.32], [10.28, 2.947, 6.241], [0.556, 7.567, 10.938], [8.137, 8.041, 11.69], [2.618, 9.675, 12.122], [8.575, 2.902, 10.928], [2.106, 4.067, 10.584], [0.056, 8.493, 7.297], [9.87, 8.713, 5.844], [2.87, 3.728, 13.63], [0.136, 0.552, 13.464], [1.592, 8.468, 11.827], [5.876, 3.353, 15.209], [5.423, 5.794, 16.083], [1.336, 4.184, 13.112], [9.252, 5.818, 6.294], [8.962, 2.128, 6.779], [5.144, 7.549, 11.097], [0.847, 4.482, 11.479], [9.746, 4.379, 5.65], [3.961, 7.389, 9.007], [6.796, 8.162, 7.555], [7.65, 5.815, 6.699], [4.055, 0.388, 8.134], [0.745, 3.134, 7.556], [2.675, 0.238, 10.966], [4.519, 6.425, 22.249], [8.842, 4.913, 15.766], [4.444, 10.011, 14.517], [9.232, 3.139, 16.562], [4.518, 2.541, 23.722], [6.391, 7.544, 19.684], [2.768, 3.837, 23.352], [1.048, 0.23, 18.382], [1.019, 2.542, 23.725], [6.27, 9.088, 23.35], [9.769, 0.058, 21.964], [6.268, 2.588, 21.768], [1.614, 8.954, 16.07], [4.521, 7.793, 23.72], [4.518, 10.234, 23.774], [1.058, 4.002, 19.949], [2.767, 2.586, 21.768], [1.002, 5.434, 18.46], [2.769, 9.088, 23.35], [6.272, 5.471, 19.008], [6.266, 3.837, 23.352], [9.753, 2.96, 19.742], [1.047, 9.153, 19.736], [8.106, 3.904, 20.149], [2.769, 0.06, 21.96], [4.267, 4.188, 20.033], [8.017, 6.424, 22.25], [9.772, 7.838, 21.764], [9.783, 9.712, 18.121], [8.15, 1.299, 20.05], [9.769, 9.085, 23.351], [2.71, 4.36, 18.016], [2.77, 5.31, 21.963], [4.789, 9.139, 20.031], [4.34, 1.447, 20.037], [1.018, 6.424, 22.248], [-0.168, 7.125, 17.686], [7.288, 8.264, 16.034], [0.545, 6.432, 15.055], [8.019, 7.792, 23.721], [8.018, 10.234, 23.779], [6.237, 3.618, 19.808], [2.66, 6.85, 18.182], [2.751, 2.52, 14.723], [9.77, 2.585, 21.77], [8.078, 0.347, 18.371], [9.723, 8.084, 19.537], [2.757, 2.93, 19.615], [9.832, 1.724, 18.05], [4.52, 1.174, 22.25], [2.77, 7.837, 21.766], [1.018, 4.983, 23.775], [4.518, 4.984, 23.777], [4.339, 5.565, 18.366], [1.019, 1.174, 22.252], [8.02, 2.543, 23.725], [5.402, 3.142, 17.943], [6.005, 0.378, 18.038], [8.015, 4.983, 23.778], [6.267, 5.31, 21.962], [0.837, 6.642, 20.072], [6.272, 7.838, 21.765], [1.018, 7.792, 23.719], [6.271, 0.062, 21.962], [1.02, 10.233, 23.778], [2.868, 8.185, 19.666], [9.768, 3.838, 23.354], [1.079, 1.403, 20.043], [4.378, 6.715, 20.14], [8.215, 6.777, 20.162], [8.021, 1.175, 22.253], [9.766, 5.31, 21.964], [7.725, 9.032, 19.251], [0.284, 7.79, 16.107], [4.407, 8.341, 15.451], [7.582, 1.925, 16.872], [8.451, 8.212, 13.261], [5.72, 7.56, 16.25], [4.24, 9.348, 12.457], [3.045, 9.949, 18.417], [4.622, 0.039, 19.012], [1.848, 2.43, 16.202], [0.906, 0.907, 16.091], [5.3, 7.586, 17.926], [0.752, 3.777, 16.135], [10.103, 4.921, 14.531], [0.838, 10.135, 14.82], [9.774, 4.315, 18.162], [7.877, 9.296, 14.554], [5.832, 2.168, 16.544], [8.294, 0.598, 14.515], [2.388, 1.9, 17.79], [4.801, 0.969, 15.804], [9.849, 9.071, 15.248], [9.018, 5.256, 13.158], [6.238, 9.704, 13.932]]}, "run_times": ["melt and quench of 2 cells with the learned potential PET-MAD, 64 runs (168 atoms): 2,478 to 6,967 s each on 4 vCPUs (AMD EPYC, Intel Xeon).", "r²SCAN relaxation, 127 runs (168 atoms): 91 to 1,007 s each on 16 vCPUs (AMD EPYC, Intel Xeon).", "HSE06 single point, 4 runs (168 atoms): 656 to 1,028 s each on 16 vCPUs (AMD EPYC, Intel Xeon)."]}